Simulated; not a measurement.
{"material": "amorphous SiO₂/largely crystalline HfO₂ with an oxide layer of 75% Sn and 25% Sr", "family": "dipole layers between amorphous silica and largely crystalline hafnia", "design": {"dopant": "Sr", "codopant": "Sn", "share": 75}, "added_cations_1e14_per_cm2": {"Sn": 5.44, "Sr": 1.81}, "method": "Learned potentials made this structure. NEP89 quenched the two films, and PET-MAD relaxed them, and then, with every mass set to 25 u, melted the middle of the stack at 5000 K, held it at 3200 K for 4.5 ps, cooled it to 1400 K in 9 ps and then to 100 K, and relaxed it. r²SCAN at 500 eV (PAW, Γ point, dipole correction) then relaxed it for up to 12 steps, towards 0.12 eV/Å. Atoms tagged 0 stayed where the potentials put them, and those tagged 2 moved as one body. The undoped stacks' and crystalline oxides' values were calculated beforehand in the DFT code, with the same PAW files. A threshold shift is the vacuum step of a blank, which is the same stack with a layer of HfO₂, less this stack's.", "check_against_measurements": "This method missed its check: for six elements, differences between mean shifts were 0.32 V off, where 0.25 was allowed and predicting no change gives 0.44. That supports a large change's direction, and not its size. The other quantities are unchecked. No measured shift was compared for Sn. Measured with Sr alone, in other stacks: the most negative of five caps of unknown dose (Kirsch et al., Applied Physics Letters, 2008), whose shifts were 0.25 to 0.6 V in size (Sivasubramani et al., VLSI Symposium 2007).", "limits": "There is no silicon channel, gate metal or fixed charge, and the layer was put at the interface by hand. The potentials have no explicit long-range electrostatics. PET-MAD's energies favour large dipoles more than r²SCAN's do, so it probably exaggerates differences between layers. The slab's free faces can set its gap. The melt's height is fixed by an assumed volume for each oxide, which the added thickness mostly repeats.", "note": "This is one small glass. Its step scatters from glass to glass by 0.6 to 1.2 V, depending on the layer, so only the mean of many is a prediction. A state's shares are as the DFT code divides it among the atoms, and another division would give other shares.", "zero_of_the_shifts": "The blank only adds HfO₂ to HfO₂, which should shift nothing, yet its vacuum step lies 0.26 ± 0.05 V from that of the stack with no layer, for an unknown cause. So the zero of these shifts is unsure by about that much, and those from the blank were mostly more negative than the measured ones.", "threshold_shift_of_all_cells_V": {"mean": -0.288, "standard_error": 0.073, "cells": 123, "mean_from_the_stack_with_no_layer": -0.022}, "r2SCAN": {"vacuum_step_hafnia_less_silica_eV": -0.171, "slab_gap_eV": 2.233, "highest_filled_state_shares": {"Si": 0.0, "O": 0.95, "Hf": 0.05, "Sn": 0.0, "Sr": 0.0}, "lowest_empty_state_shares": {"Si": 0.03, "O": 0.58, "Hf": 0.01, "Sn": 0.37, "Sr": 0.01}, "threshold_shift_V": -0.681, "largest_force_left_eV_per_angstrom": 0.109, "dopants": {"Sn": {"effective_coordination_number": 4.46, "oxygen_bond_angstrom": 1.992, "share_of_its_oxygens_on_Si": 0.6, "share_of_its_oxygens_on_Hf": 0.28}, "Sr": {"effective_coordination_number": 5.34, "oxygen_bond_angstrom": 2.557, "share_of_its_oxygens_on_Si": 0.55, "share_of_its_oxygens_on_Hf": 0.27}}, "Si_O_Si_bridges": 39, "oxygens_on_one_Si": 18, "O_O_bonds": 0}, "structure_from_the_learned_potentials": {"cell_angstrom": [10.5, 10.5, 29.0], "elements": "Si O Si O O O O O O Si O O O O Si Si O Si O Si O O O O Si O Si Si O O Si O O Si Si Si O O O Si O Si O O O Si Si Si Si O O O O O O O O O O O Si Si O O Si O O Si O O O O O O O Hf Hf O O Hf O O O Hf O O Hf O Hf O O Hf O Hf O O Hf Hf O O Hf O O Hf O O O O Hf Hf Hf O O O O O Hf O Hf O O O O O O O O Hf Hf O O O Hf Hf Hf O O O O O O Hf Hf O O O Sn Sn O O Sr Sn O O O Sn O Sr O O Sn O O Sn O O", "tags": "0001010000110101000111100111100111110110010100100001100100011101111000111121211111212121212121111122121121212222111221222221121112212212122212221111111111111111111111", "positions_angstrom": [[9.522, 5.212, 6.295], [1.116, 10.161, 7.506], [8.882, 2.516, 6.288], [2.304, 9.508, 11.339], [2.77, 6.05, 5.463], [8.439, 2.953, 12.447], [8.828, 3.955, 5.511], [6.67, 3.954, 8.861], [2.35, 8.626, 5.581], [1.227, 9.735, 5.916], [4.7, 5.187, 16.561], [2.48, 7.0, 12.076], [7.623, 1.512, 6.021], [4.259, 8.481, 9.781], [9.323, 7.994, 6.235], [3.357, 4.503, 9.068], [2.025, 3.406, 5.2], [4.542, 7.228, 8.746], [2.175, 1.933, 7.251], [3.576, 9.84, 10.367], [8.687, 1.445, 10.349], [0.222, 1.333, 9.001], [2.082, 4.311, 12.862], [5.944, 7.46, 7.927], [6.15, 8.318, 6.547], [4.72, 0.082, 11.208], [5.41, 5.497, 15.165], [9.967, 8.053, 9.325], [2.899, 0.421, 9.324], [8.635, 5.38, 7.663], [1.447, 2.0, 5.794], [6.42, 0.788, 13.21], [6.067, 2.231, 10.826], [3.103, 9.484, 15.526], [9.253, 2.808, 11.069], [1.242, 4.338, 11.483], [1.71, 0.561, 5.073], [4.208, 3.157, 9.314], [3.21, 0.061, 14.26], [3.375, 7.465, 6.031], [9.518, 6.581, 5.453], [6.564, 3.073, 16.173], [7.717, 8.217, 6.127], [4.323, 5.784, 9.409], [3.365, 7.484, 7.656], [2.111, 4.739, 6.176], [1.496, 8.113, 11.483], [8.258, 4.146, 8.638], [6.875, 0.624, 7.187], [3.033, 4.495, 7.472], [9.944, 7.774, 7.741], [2.834, 7.998, 14.942], [0.394, 2.875, 11.399], [5.924, 9.937, 6.64], [8.842, 2.826, 7.886], [9.728, 9.586, 9.743], [4.935, 7.755, 5.576], [0.576, 4.932, 6.675], [10.242, 9.147, 5.547], [0.903, 7.661, 10.007], [9.275, 0.508, 9.158], [5.745, 2.684, 9.299], [5.98, 1.523, 8.18], [8.786, 7.215, 10.12], [5.387, 1.34, 12.003], [8.942, 4.09, 10.099], [3.202, 9.025, 18.274], [1.67, 0.915, 8.403], [10.326, 1.927, 5.916], [8.086, 10.448, 8.033], [2.083, 4.472, 10.082], [0.083, 5.408, 11.706], [10.143, 1.005, 18.189], [6.318, 8.697, 18.021], [1.419, 4.609, 23.923], [1.48, 10.231, 18.451], [8.424, 6.054, 22.392], [10.322, 9.004, 18.129], [3.011, 6.327, 18.392], [10.192, 7.738, 19.774], [10.129, 0.567, 13.963], [1.423, 8.858, 20.044], [6.667, 2.219, 21.917], [10.152, 2.37, 19.736], [1.413, 2.166, 23.86], [8.405, 6.291, 20.223], [3.168, 3.462, 23.499], [8.577, 5.96, 16.454], [6.669, 3.468, 23.503], [1.404, 1.052, 20.165], [4.922, 9.86, 23.919], [3.169, 2.393, 19.755], [10.166, 7.461, 21.902], [3.15, 7.738, 19.826], [8.457, 1.024, 20.202], [1.366, 3.55, 20.182], [8.551, 10.206, 18.254], [4.868, 10.221, 18.504], [6.672, 10.188, 22.106], [8.425, 9.866, 23.917], [6.741, 2.274, 19.687], [3.172, 4.932, 22.107], [6.73, 6.22, 18.254], [6.605, 7.639, 19.814], [10.169, 10.188, 22.096], [5.094, 3.532, 19.684], [3.167, 2.211, 21.911], [10.235, 3.817, 18.206], [4.922, 0.803, 22.397], [10.172, 8.715, 23.485], [1.42, 0.8, 22.384], [10.161, 2.215, 21.905], [3.214, 1.026, 18.304], [9.981, 3.398, 14.771], [1.402, 6.333, 20.334], [8.42, 2.173, 23.869], [4.922, 6.051, 22.396], [7.032, 3.531, 17.671], [3.174, 8.714, 23.489], [6.682, 7.467, 21.91], [3.176, 7.46, 21.907], [3.174, 10.184, 22.099], [4.916, 4.612, 23.927], [4.603, 9.954, 16.177], [10.247, 6.287, 18.408], [1.422, 7.418, 23.855], [4.952, 1.069, 20.216], [1.384, 4.988, 18.79], [8.554, 5.04, 18.515], [8.432, 7.423, 23.868], [6.671, 4.939, 22.113], [8.353, 8.809, 19.724], [8.42, 0.807, 22.391], [1.421, 6.046, 22.388], [7.213, 7.551, 16.614], [4.915, 2.169, 23.873], [8.352, 3.555, 19.904], [4.927, 7.419, 23.866], [8.421, 4.617, 23.924], [10.171, 4.933, 22.103], [4.923, 6.303, 20.2], [6.677, 8.716, 23.495], [10.168, 3.463, 23.495], [1.423, 9.86, 23.91], [6.609, 4.33, 15.083], [1.783, 9.99, 16.347], [2.52, 6.203, 13.878], [9.362, 6.857, 11.941], [8.509, 6.472, 13.625], [0.169, 8.286, 12.456], [10.476, 8.903, 15.144], [8.77, 1.907, 14.087], [4.948, 8.872, 20.095], [4.296, 2.055, 12.975], [0.745, 6.28, 14.825], [4.658, 5.09, 18.494], [6.715, 0.798, 18.259], [1.751, 1.837, 13.426], [4.3, 5.418, 14.008], [2.997, 3.816, 18.294], [4.981, 0.961, 14.694], [5.091, 2.364, 16.075], [7.534, 1.884, 15.588], [9.537, 5.268, 14.866], [6.076, 6.983, 15.163], [8.338, 9.175, 16.408]]}, "structure_after_r2SCAN": {"cell_angstrom": [10.5, 10.5, 29.0], "elements": "Si O Si O O O O O O Si O O O O Si Si O Si O Si O O O O Si O Si Si O O Si O O Si Si Si O O O Si O Si O O O Si Si Si Si O O O O O O O O O O O Si Si O O Si O O Si O O O O O O O Hf Hf O O Hf O O O Hf O O Hf O Hf O O Hf O Hf O O Hf Hf O O Hf O O Hf O O O O Hf Hf Hf O O O O O Hf O Hf O O O O O O O O Hf Hf O O O Hf Hf Hf O O O O O O Hf Hf O O O Sn Sn O O Sr Sn O O O Sn O Sr O O Sn O O Sn O O", "tags": "0001010000110101000111100111100111110110010100100001100100011101111000111121211111212121212121111122121121212222111221222221121112212212122212221111111111111111111111", "positions_angstrom": [[9.522, 5.212, 6.295], [1.116, 10.161, 7.506], [8.882, 2.516, 6.288], [2.366, 9.411, 11.326], [2.77, 6.05, 5.463], [8.508, 2.868, 12.44], [8.828, 3.955, 5.511], [6.67, 3.954, 8.861], [2.35, 8.626, 5.581], [1.227, 9.735, 5.916], [4.819, 4.736, 16.279], [2.588, 6.834, 11.918], [7.623, 1.512, 6.021], [4.288, 8.474, 9.761], [9.323, 7.994, 6.235], [3.366, 4.49, 9.054], [2.025, 3.406, 5.2], [4.542, 7.228, 8.746], [2.175, 1.933, 7.251], [3.593, 9.821, 10.342], [8.673, 1.403, 10.325], [0.208, 1.309, 8.979], [2.217, 4.1, 12.705], [5.944, 7.46, 7.927], [6.15, 8.318, 6.547], [4.769, 0.08, 11.096], [5.58, 5.082, 14.917], [10.007, 8.02, 9.325], [2.882, 0.409, 9.33], [8.635, 5.38, 7.663], [1.447, 2.0, 5.794], [6.534, 0.56, 13.044], [6.116, 2.231, 10.813], [3.303, 9.124, 15.311], [9.273, 2.754, 11.031], [1.277, 4.188, 11.407], [1.71, 0.561, 5.073], [4.218, 3.15, 9.322], [3.367, -0.246, 14.082], [3.375, 7.465, 6.031], [9.518, 6.581, 5.453], [6.761, 2.691, 15.977], [7.717, 8.217, 6.127], [4.315, 5.78, 9.401], [3.365, 7.484, 7.656], [2.111, 4.739, 6.176], [1.6, 7.985, 11.421], [8.258, 4.146, 8.638], [6.875, 0.624, 7.187], [3.033, 4.495, 7.472], [9.944, 7.774, 7.741], [3.18, 7.645, 14.7], [0.416, 2.756, 11.304], [5.924, 9.937, 6.64], [8.842, 2.826, 7.886], [9.734, 9.546, 9.749], [4.935, 7.755, 5.576], [0.576, 4.932, 6.675], [10.242, 9.147, 5.547], [0.964, 7.614, 9.938], [9.278, 0.463, 9.154], [5.756, 2.682, 9.3], [5.98, 1.523, 8.18], [8.858, 7.142, 10.12], [5.484, 1.262, 11.951], [8.942, 4.066, 10.101], [3.394, 8.522, 18.016], [1.67, 0.915, 8.403], [10.326, 1.927, 5.916], [8.086, 10.448, 8.033], [2.038, 4.423, 9.982], [0.138, 5.251, 11.77], [10.337, 0.518, 17.928], [6.453, 8.192, 17.771], [1.606, 4.07, 23.663], [1.67, 9.724, 18.237], [8.612, 5.515, 22.133], [10.501, 8.519, 17.886], [3.189, 5.822, 18.13], [10.378, 7.223, 19.523], [10.323, 0.323, 13.757], [1.612, 8.339, 19.795], [6.855, 1.679, 21.657], [10.344, 1.865, 19.487], [1.6, 1.627, 23.601], [8.595, 5.771, 19.972], [3.355, 2.922, 23.24], [8.759, 5.468, 16.247], [6.856, 2.929, 23.244], [1.589, 0.535, 19.913], [5.11, 9.321, 23.66], [3.359, 1.889, 19.503], [10.353, 6.922, 21.642], [3.335, 7.223, 19.57], [8.654, 0.492, 19.935], [1.56, 3.036, 19.921], [8.741, 9.739, 18.061], [5.057, 9.717, 18.284], [6.86, 9.649, 21.847], [8.612, 9.327, 23.658], [6.917, 1.772, 19.466], [3.36, 4.393, 21.848], [6.92, 5.74, 17.996], [6.773, 7.128, 19.568], [10.356, 9.648, 21.836], [5.272, 3.023, 19.411], [3.354, 1.672, 21.652], [10.414, 3.313, 17.961], [5.11, 0.264, 22.138], [10.359, 8.176, 23.226], [1.607, 0.261, 22.125], [10.348, 1.676, 21.646], [3.401, 0.53, 18.061], [10.309, 3.111, 14.563], [1.589, 5.815, 20.073], [8.608, 1.634, 23.609], [5.11, 5.512, 22.136], [7.195, 3.133, 17.473], [3.361, 8.174, 23.23], [6.87, 6.927, 21.651], [3.363, 6.921, 21.647], [3.361, 9.645, 21.839], [5.104, 4.073, 23.668], [4.803, 9.576, 15.955], [10.441, 5.791, 18.147], [1.609, 6.879, 23.596], [5.137, 0.558, 19.968], [1.566, 4.478, 18.541], [8.736, 4.539, 18.297], [8.619, 6.883, 23.608], [6.858, 4.4, 21.854], [8.523, 8.275, 19.456], [8.607, 0.268, 22.131], [1.608, 5.507, 22.129], [7.409, 7.091, 16.383], [5.102, 1.63, 23.614], [8.545, 3.029, 19.668], [5.114, 6.88, 23.606], [8.609, 4.077, 23.665], [10.358, 4.394, 21.844], [5.105, 5.77, 19.927], [6.864, 8.177, 23.236], [10.355, 2.923, 23.236], [1.61, 9.321, 23.651], [6.764, 3.907, 14.848], [1.967, 9.568, 16.12], [2.767, 5.938, 13.677], [9.442, 6.738, 11.919], [8.757, 6.33, 13.664], [0.292, 8.124, 12.407], [10.584, 8.641, 14.983], [9.002, 1.682, 13.939], [5.125, 8.356, 19.866], [4.433, 1.904, 13.001], [1.047, 6.0, 14.72], [4.834, 4.586, 18.217], [6.9, 0.316, 18.022], [1.908, 1.68, 13.46], [4.512, 5.064, 13.714], [3.186, 3.309, 18.028], [5.133, 0.605, 14.552], [5.314, 1.948, 15.948], [7.804, 1.549, 15.44], [9.87, 4.988, 14.704], [6.244, 6.563, 14.947], [8.481, 8.747, 16.185]]}, "run_times": ["melt and quench of 2 cells with the learned potential PET-MAD, 64 runs (166 atoms): 2,169 to 5,450 s each on 4 vCPUs (AMD EPYC, Intel Xeon).", "r²SCAN relaxation, 127 runs (166 atoms): 110 to 1,096 s each on 16 vCPUs (AMD EPYC, Intel Xeon).", "HSE06 single point, 4 runs (166 atoms): 696 to 1,161 s each on 16 vCPUs (Intel Xeon)."]}